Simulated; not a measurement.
{"property": "binding of a point defect to a dislocation", "host": "Ge", "host_structure": "diamond-cubic", "dislocation": "90° Shockley partial", "burgers_vector": "1/6⟨112⟩, 2.32 Å long", "line": "⟨110⟩", "glide_plane": "{111}", "form": "glide set, with the single-period reconstruction, which in r²SCAN lies 0.05 eV/Å above the lowest form found", "defect": "Si in place of Ge", "series": ["Substitutes for Ge, and its vacancy, at the 90° Shockley partial (single period) in Ge, by defect", "Si in place of Ge at the dislocations of Ge, by dislocation", "Substitutional Si at the 90° Shockley partial (single period) in diamond-cubic elements, by host"], "definition": "The defect's energy in the perfect crystal less that at its best place found at the core, each over the same cell without it, so that a positive value means attraction. The defect is defined by the atoms added and removed, and may take any shape. The main value has the Fermi level at the middle of each method's own gap, and on each side the charge that HSE06 makes stable there, among those found. The cores' own bands keep their filling.", "cell": "A periodic cell of 576 atoms, 16.1 Å long along the line, has two straight dislocations of opposite sign, joined by a ribbon of intrinsic stacking fault. Each lies 20 Å from the nearest other, and the cell was strained to cancel its mean stress, except along the line. One dislocation takes the defect.", "method": "Plane-wave PAW DFT in our DFT code, at 0 K, with no vibrations or spin–orbit coupling. Every run has a cutoff of 330 eV (the middle of its fade, and below the program's default for many elements), with our DFT code's larger frozen core for Ge, and Gaussian smearing of 0.01 eV. r²SCAN relaxed the structures, at its own lattice. The values in HSE06 and a dielectric-dependent r²SCAN hybrid (5.6% exact exchange, which is 1/ε∞ in r²SCAN) are single points on those. Each supercell's energy follows our DFT code's search for lower electronic states, magnetic ones included. The reference is a perfect supercell of 576 atoms with the same length along the line. Forces are under 0.02 eV/Å, at the k-point (¼, ¼, ¼). Charged cells have Kumagai and Oba's correction, with r²SCAN's static permittivity (a mean of 17.7), and the two cells are aligned by the potential at the atoms farthest from the cores. A charge counts only where our own test finds its carriers bound to the defect, and not spread through the cell or along a core. A carrier that only a hybrid's own relaxation would trap is missed.", "search": "At the core the learned potential PET-MAD made 66 relaxations, from unlike sites and from random leaps. At each charge of the main search another learned potential relaxed 46 starts. DFT relaxed 12 structures: the lowest of those and some sites picked for their strain or bonding, and at other charges its own lowest and some with a bond opened. The perfect crystal was searched likewise, with 3 in DFT.", "known_errors": "This kind of calculation missed its small check against measurements. In Si, r²SCAN binds neutral O 44% and neutral B 90% more strongly than measured, and neutral Au 53% more weakly, though measurements average over sites. A weaker check of sites, mostly against images of nitride alloys, passed with 9 of 10: in eight cases in GaN, AlN and diamond (four from one experiment) r²SCAN puts the solute on the observed side of the core, as its size alone would, and in GaN it picks the dislocation that gathers more Al, but not the one that gathers more Mg. Binding energies in other hosts, and the charge levels, are unchecked. In 15 repeats, a cell with 1.8 times the atoms changed r²SCAN's binding by 0.025 eV (3%) on average, and by up to 0.08 eV (20%) for a charged dopant in GaAs. In 5, a longer line changed it by 0.016 eV (1%) on average. In 29 random cases, two searches from different seeds, one twice as wide and neither with exchanges of atoms, gave main values within 0.05 eV in 25. For a vacancy and an interstitial in SiC they differed by 0.6 and 0.7 eV (19 and 66%). In 6 cases the energy at some charge differed by over 0.1 eV, so the other charges and the levels are less sure. On 67 bindings in 14 semiconductors, r²SCAN in VASP differed by 0.024 eV (2%) on average, and at most by 0.18 eV (43%), for Cu in InP. That leaves out five in which VASP ended in another spin state, and those in which it gave no value. In 58 tests of r²SCAN, PBEsol and RPBE on small cells, these settings gave forces within 0.5% of those at 600 eV with the default cores.", "doubts": ["Some of these results are doubtful; see the notes after them."], "charge": {"at_the_core": 0, "in_the_perfect_crystal": 0}, "binding_energy_eV": {"r²SCAN": 0.08, "HSE06": 0.09, "dielectric-dependent r²SCAN hybrid": 0.08}, "agreement": "All find attraction. They span 0.01 eV, or 12% of their mean size.", "by_charge": {"+2": {"r²SCAN at the core": "leaves holes in a band", "r²SCAN in the perfect crystal": "leaves holes in a band"}, "0": {"r²SCAN at the core": "4 Ge at 2.36–2.41 Å, 0.0 μB", "r²SCAN in the perfect crystal": "4 Ge at 2.42 Å, 0.0 μB", "binding_eV": {"r²SCAN": 0.08, "HSE06": 0.09}}, "−2": {"r²SCAN at the core": "leaves electrons in a band", "r²SCAN in the perfect crystal": "leaves electrons in a band"}}, "charge_levels": {"about": "Transitions between the charges that count, in eV above the perfect crystal's valence edge, so with no shallow, hydrogen-like ones. HSE06 has only the charges that r²SCAN makes stable in or near its gap, at the core or in the crystal. The core's are given only within the window in which the clean core stays neutral, as judged by the clean array's bands and by opening a bond to trap two carriers.", "r²SCAN": {"crystal's_gap": 0.34, "in_the_perfect_crystal": "none found", "window": [0.02, 0.25], "at_the_core": "none found", "binding_eV_with_the_Fermi_level_at_the_window's_ends": [0.08, 0.08]}, "HSE06": {"crystal's_gap": 0.77, "in_the_perfect_crystal": "none found", "window": [0.04, 0.61], "at_the_core": "none found", "binding_eV_with_the_Fermi_level_at_the_window's_ends": [0.09, 0.09]}}, "by_place": {"about": "r²SCAN's binding at each unlike place that it relaxed, with the charge 0 there and in the perfect crystal.", "columns": ["x from the core's middle (Å)", "y", "the clean site's volume (% over the crystal's)", "nearest atoms", "binding (eV)"], "rows": [[-0.4, -4.0, -6.1, "4 Ge at 2.36–2.41 Å", 0.08], [3.0, -3.9, -4.9, "4 Ge at 2.37–2.41 Å", 0.07], [-3.8, -3.8, -3.7, "4 Ge at 2.37–2.40 Å", 0.06], [10.1, 9.4, 0.1, "4 Ge at 2.41–2.42 Å", 0.0, "between the dislocations"], [-2.1, 0.2, 1.7, "4 Ge at 2.37–2.49 Å", -0.04], [0.8, 3.4, 7.0, "4 Ge at 2.43–2.52 Å", -0.11]]}, "structures_in_r²SCAN": {"about": "Of the main states. Atoms are given in Å from the guest, with z along the line, and at the core y normal to {111}. The crystal's nearest neighbours are 2.46 Å apart. A Löwdin charge depends on its basis, and suits only a comparison of the two places.", "clean_core": {"period_ang": 4.02, "in_8.03_ang_of_line": {"rings_of_3_4_5_or_7_atoms": {"5": 2, "7": 6}, "atoms_without_their_four_usual_neighbours": {}}, "shortest_and_longest_bonds_ang": {"Ge–Ge": [2.4, 2.56]}, "least_and_greatest_bond_angle_deg": [96, 134]}, "at_the_core": {"ang_from_the_core's_middle": 4.0, "side": "the extra half-plane's (compressed)", "clean_site's_Voronoi_volume_percent_over_the_crystal's": -6.1, "clean_site's_neighbours": {"Ge": 4}, "electron's_potential_energy_at_the_clean_site_over_the_far_atoms'_eV": 0.21, "nearest_atoms": "4 Ge at 2.36–2.41 Å", "ang_off_its_site": 0.01, "host_atoms_that_moved_over_0.3_bonds": 0, "Lowdin_charge_e": 0.14, "moment_added_to_the_cell_muB": 0.0, "atoms": ["Si 0.00 0.00 0.00", "Ge -0.01 -2.36 0.03", "Ge 2.18 0.88 0.22", "Ge -1.04 0.86 1.95", "Ge -1.03 0.86 -2.00", "Ge -0.61 3.25 1.60", "Ge 1.76 3.27 0.66", "Ge 3.34 0.10 -1.79", "Ge -2.32 -3.10 0.03", "Ge 1.13 -3.16 -1.96", "Ge -3.36 0.17 1.99", "Ge -3.35 0.17 -2.02", "Ge 1.13 -3.16 2.04", "Ge 0.00 -0.01 4.00", "Ge 3.34 0.10 2.22", "Ge 0.00 -0.01 -4.01", "Ge -0.60 3.25 -2.40"]}, "in_the_perfect_crystal": {"nearest_atoms": "4 Ge at 2.42 Å", "ang_off_its_site": 0.0, "host_atoms_that_moved_over_0.3_bonds": 0, "Lowdin_charge_e": 0.13, "moment_added_to_the_cell_muB": 0.0, "relaxation_volume_from_the_cell's_pressure_ang3": -3.3, "atoms": ["Si 0.00 0.00 0.00", "Ge 0.00 2.42 0.00", "Ge -2.28 -0.81 0.00", "Ge 1.14 -0.81 -1.97", "Ge 1.14 -0.81 1.97", "Ge 1.16 -3.27 2.00", "Ge -3.47 0.00 2.00", "Ge 1.16 -3.27 -2.00", "Ge 3.47 0.00 2.00", "Ge -2.31 -3.27 0.00", "Ge -3.47 0.00 -2.00", "Ge 3.47 0.00 -2.00", "Ge -1.16 3.27 2.00", "Ge 2.31 3.27 0.00", "Ge -1.16 3.27 -2.00", "Ge 0.00 0.00 -4.01", "Ge 0.00 0.00 4.01"]}}, "notes_on_the_results": {"doubts": ["Our DFT code warned of gap_may_close in HSE06 and the dielectric-dependent r²SCAN hybrid."]}, "run_times": ["r²SCAN relaxation of the host alone in the dipole's cell, with a search for lower electronic states, in our DFT code (576 atoms): 386 s on 32 vCPUs (AMD EPYC).", "a search of a defect's sites and shapes, with the learned potential PET-MAD, 2 runs (576 atoms): 152 to 179 s each on 16 vCPUs (AMD EPYC, Intel Xeon).", "r²SCAN relaxation of the defect in the dipole's cell, with a search for lower electronic states, in our DFT code, 12 runs (576 atoms): 27 to 98 s each on one H100.", "relaxations with a learned potential, and not DFT, 6 runs (576 atoms): 3 to 9 s each on one shared H100.", "HSE06 single point of the defect in the dipole's cell, with a search for lower electronic states, in our DFT code (576 atoms): 50 s on one H100.", "HSE06 single point of the host alone in the dipole's cell, with a search for lower electronic states, in our DFT code (576 atoms): 48 s on one H200.", "r²SCAN relaxation of carriers that the clean core traps, in the dipole's cell, with a search for lower electronic states, in our DFT code, 2 runs (576 atoms): 402 to 1,248 s each on 32 vCPUs (AMD EPYC).", "dielectric-dependent r²SCAN hybrid single point of the defect in the dipole's cell, with a search for lower electronic states, in our DFT code (576 atoms): 67 s on one H100.", "dielectric-dependent r²SCAN hybrid single point of the host alone in the dipole's cell, with a search for lower electronic states, in our DFT code (576 atoms): 57 s on one H200.", "r²SCAN relaxation of the host alone in the perfect supercell, with a search for lower electronic states, in our DFT code (576 atoms): 359 s on 32 vCPUs (AMD EPYC).", "r²SCAN relaxation of the defect in the perfect supercell, with a search for lower electronic states, in our DFT code, 3 runs (576 atoms): 27 to 33 s each on one H100.", "HSE06 single point of the defect in the perfect supercell, with a search for lower electronic states, in our DFT code (576 atoms): 49 s on one H100.", "HSE06 single point of the host alone in the perfect supercell, with a search for lower electronic states, in our DFT code (576 atoms): 46 s on one H200.", "dielectric-dependent r²SCAN hybrid single point of the defect in the perfect supercell, with a search for lower electronic states, in our DFT code (576 atoms): 64 s on one H100.", "dielectric-dependent r²SCAN hybrid single point of the host alone in the perfect supercell, with a search for lower electronic states, in our DFT code (576 atoms): 62 s on one H200."]}